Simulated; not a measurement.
{"formula": "Cs2NaNbF6", "space_group": "Fm-3m", "property": "band gap", "method": {"name": "HSE06, without phonons or spin–orbit coupling", "program": "dft", "known_error": "In our one test on a magnet of a 4d or 5d metal HSE06's gap was about 2 eV wider than the measured one, and in 44 magnetic insulators of 3d metals it missed by 0.7 eV on average."}, "notes": ["Whether the gap is direct is judged in the zone of the magnetic cell, which is twice as large as the crystal's primitive cell and folds its bands.", "The remaining notes are on the crystal's structure and ground state.", "r²SCAN can choose the wrong magnetic order, or give one to a crystal that really has none."], "caution": "The crystal's structure or ground state is in some doubt; see the notes after the results.", "structure": {"cell": {"a": 8.883}, "sites": [["Cs", "8c", 0.25, 0.25, 0.25], ["Na", "4a", 0, 0, 0], ["Nb", "4b", 0.5, 0.5, 0.5], ["F", "24e", 0.2637, 0, 0]], "relaxed_in": "r²SCAN", "starting_structure": "a calculated one from the Alexandria database"}, "values": {"band_gap_eV": 2.29, "gap_type": "indirect, but nearly direct", "least_direct_gap_eV": 2.31}, "ground_state": {"method": "r²SCAN", "program": "dft", "energy_above_hull_meV_per_atom": 17, "band_gap_eV": 0.82, "magnetic_order": "antiferromagnetic", "kind_of_order_is_decided_in_this_method": false}, "notes_on_the_results": {"notes": ["The remaining notes are on the crystal's structure and ground state.", "The magnetic order is undecided, since the lowest states are too close to rank with confidence.", "In its magnetic order, a distortion strains the crystal by up to 1.4% and shifts atoms by up to 0.03 Å, which is averaged out in the structure that is given."]}, "run_times": {"this_property": ["HSE06 single point (20 atoms, 32 k-points, spin-polarised): 47 s on 16 vCPUs (Intel Xeon)."]}}